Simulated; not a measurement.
{"material": "amorphous Si₆₃Ca₃₇ oxynitride with 40% N", "nominal_atomic_percent": {"Ca": 15.69, "N": 23.04, "O": 34.56, "Si": 26.71}, "how_its_cells_were_made": "The learned potential PET-MAD-S 1.6 cooled 6 melts of about 102 atoms (starting temperature 3800 to 4200 K) at 84 to 93 K/ps, with its pressure corrected to DFT's, to 45% of their starting temperature, and then to 300 K in a few ps. VASP, in r²SCAN+rVV10 without spin, then relaxed each glass's atoms and volume at 0 K. Springs kept the hot anions from pairing. So fast a quench leaves more disorder than a real glass has, and the composition may really crystallise or unmix.", "cell": "Number 6 of 6. One cell's values scatter about the glass's.", "atoms_in_the_cell": {"Ca": 15, "N": 22, "O": 34, "Si": 26}, "structure": {"method": "A learned potential's quench, last relaxed in r²SCAN+rVV10 by our DFT code.", "cubic_cell_side_angstrom": 10.897, "positions_angstrom": {"Ca": [[9.5, 3.03, 1.17], [4.64, 8.83, 8.9], [7.04, 6.21, 7.39], [7.8, 1.85, 6.24], [9.82, 9.27, 4.91], [2.23, 3.76, 6.26], [3.96, 8.75, 4.24], [9.23, 4.82, 4.57], [1.15, 5.59, 9.68], [4.85, 2.01, 7.81], [1.06, 8.86, 0.6], [4.66, 5.34, 3.41], [2.05, 2.87, 1.94], [6.51, 10.76, 3.56], [0.5, 5.72, 2.61]], "N": [[8.85, 7.18, 0.74], [3.95, 7.24, 1.8], [8.09, 7.63, 8.93], [1.58, 9.73, 8.05], [7.72, 8.03, 5.76], [3.39, 9.46, 0.18], [10.24, 9.09, 2.49], [0.29, 3.7, 8.25], [1.51, 9.96, 5.12], [7.84, 10.36, 10.01], [3.76, 0.38, 9.07], [0.15, 8.15, 6.73], [7.58, 3.24, 10.76], [7.96, 9.97, 1.77], [6.54, 5.33, 1.51], [9.51, 1.83, 9.54], [9.93, 1.1, 2.74], [5.62, 0.49, 0.41], [4.36, 6.58, 8.07], [8.01, 7.23, 3.1], [10.85, 7.86, 9.63], [9.63, 10.05, 8.37]], "O": [[1.17, 1.23, 9.19], [5.58, 2.03, 5.5], [7.98, 10.65, 5.44], [3.48, 0.72, 4.4], [6.96, 1.83, 8.33], [5.92, 8.76, 0.21], [8.36, 3.87, 8.07], [7.24, 5.49, 5.14], [0.29, 6.14, 4.84], [9.85, 5.67, 6.97], [10.26, 10.72, 0.3], [2.7, 4.93, 2.08], [2.49, 1.13, 6.82], [6.76, 9.64, 7.71], [2.98, 8.07, 6.33], [5.79, 4.9, 9.67], [9.67, 5.5, 9.62], [5.34, 1.77, 2.88], [3.67, 3.94, 8.25], [3.4, 1.33, 0.92], [5.02, 3.3, 0.73], [9.19, 4.97, 2.26], [1.64, 6.01, 7.24], [3.49, 5.54, 5.55], [4.97, 9.63, 2.49], [3.52, 3.28, 4.14], [9.44, 2.65, 4.99], [3.34, 5.55, 10.41], [0.62, 3.2, 0.02], [1.42, 6.67, 0.79], [5.52, 9.83, 5.42], [0.21, 3.47, 3.11], [1.01, 1.73, 4.77], [5.5, 7.2, 4.3]], "Si": [[2.25, 0.39, 8.33], [0.02, 8.91, 8.34], [9.8, 4.61, 8.23], [6.82, 10.15, 0.43], [4.52, 8.7, 1.24], [9.31, 7.12, 9.97], [3.93, 0.12, 10.74], [4.29, 5.2, 9.08], [10.54, 2.15, 3.9], [4.99, 1.79, 1.27], [7.97, 2.66, 9.26], [2.08, 0.6, 5.25], [8.75, 8.35, 2.02], [0.23, 2.53, 9.47], [3.27, 6.5, 6.78], [6.95, 9.49, 6.05], [2.96, 6.16, 1.05], [1.64, 9.03, 6.47], [6.32, 4.26, 0.25], [8.04, 9.27, 8.7], [7.06, 7.03, 4.56], [4.49, 2.04, 4.32], [9.67, 10.6, 1.9], [8.01, 6.02, 1.8], [9.39, 0.14, 9.8], [0.27, 6.5, 6.4]]}}, "density": {"method": "The volume that VASP's r²SCAN+rVV10 gave after the learned potential's quench.", "known_error": "It was 4% from the measured density (root mean square) in 45 oxide glasses and dense films.", "g_per_cm3": 2.8}, "thermal_conductivity": {"method": "Calculated by the harmonic theory of Allen and Feldman, in r²SCAN+rVV10 without spin, by our plane-wave PAW DFT code. That relaxed the cell's atoms again at its volume, to 0.003 eV/Å, and found its force constants by perturbation theory, at 500 eV and Γ. They were interpolated to 4×4×4 wavevectors, with the long-ranged forces of the Born charges. A mode's diffusivity sums its couplings to the others by the heat flux, and we gave that sum's delta function a Gaussian's standard deviation of 1.4 meV, which is four spacings of the lower half of the modes. The modes have Bose–Einstein statistics, and the structure is frozen at every temperature. Anharmonicity, the long free paths of sound waves, any electrons' heat and a film's interfaces are left out.", "known_error": "It usually reads low, and it failed its check on films. For about 55 bulk oxide glasses at room temperature, it gave a median 0.8 of the measured value, and 0.65 to 1.1 for eight in ten. About a quarter of those were measured as diffusivities, which we multiplied by our own heat capacities. For 19 oxide and nitride films the median was 0.8 too, but that range was 0.5 to 1.6, and it predicted the changes between one laboratory's films no better than assuming none. In–Zn and In–Ga–Zn oxides read 0.45 to 0.75, and no oxide of Hf or Zr could be checked. Other temperatures are nearly unchecked, and the cold values can be much lower still, as Si₃N₄'s was at 100 K.", "at_300_k_w_per_m_k": 0.927, "along_x_y_and_z_at_300_k_w_per_m_k": [0.812, 0.999, 0.971], "by_temperature_w_per_m_k": {"100 K": 0.463, "150 K": 0.649, "200 K": 0.775, "250 K": 0.863, "300 K": 0.927, "400 K": 1.01, "500 K": 1.06, "600 K": 1.1}}, "dielectric_response": {"method": "Perturbation theory in r²SCAN+rVV10 by our DFT code, on a shifted 2×2×2 mesh, with the ions' part from the harmonic modes at Γ. One soft mode can dominate that part in a cell.", "known_error": "These weren't themselves checked against measurements. In 356 oxide cells both constants were a median 2% above those of a method in VASP, whose static constant erred by about 25% against measured oxides. That one was 1.6 to 1.8 times too high for five of nine films with much La or Zr, and only 0.4 to 0.6 of the four highest measured constants, those of Nb₂O₅, SrTa₂O₆, LaLuO₃ and a bismuth borate.", "electronic_dielectric_constant": 3.1, "static_dielectric_constant": 9.18, "mean_born_charges_e": {"Ca": 2.39, "N": -2.2, "O": -1.93, "Si": 3.01}}, "run_times": ["r²SCAN+rVV10 relaxation, perturbation theory with a field and Allen–Feldman sums in our DFT code (97 atoms): 405 s on 16 vCPUs (AMD EPYC)."]}